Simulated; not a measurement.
{"series": "Selective deposition: a layer of each inhibitor on bare CoSi₂(111), ending in a Si–Co–Si trilayer", "what_changes": "the inhibitor", "about": "These values are gathered from the members' own records, and the series may have further members that aren't given here. A pair of members is compared in the methods that have both. The methods disagree on it if two put it in opposite orders, each by more than any stated margin, and it's otherwise too close to tell if one is within that margin. Signs are counted likewise. A percentage is null where the mean size is within the margin. Agreement between methods doesn't show that they're right.", "quantities": [{"quantity": "the energy of adding the first molecule, in eV", "methods_and_checks": ["Plane-wave PAW DFT on slabs in the DFT code, with no zero-point terms. Learned potentials proposed the packings, r²SCAN+rVV10 relaxed them, and any other method is a single point on those. Each energy is that of its own equation, and the full layer is by our own criterion. A lower packing may exist. This method's transition states missed our check against measurements: r²SCAN+rVV10 put 18 of 19, mostly of small molecules on silicon and metals, lower against the gas than experiments do, and was off by 0.38 eV on average (76% of their mean size, or 3.7 decades in a rate at 250 °C), and rev-vdW-DF2 by 0.30 eV (59%). A second check judged r²SCAN+rVV10's mean errors by pass marks that we fixed beforehand. Its measurements are mostly of small molecules, and its desorptions mostly of weakly bound ones, near 200 K. The 55 free-energy barriers to desorption from metals were 22% off, mostly too high, which passes, but is no better than guessing one value for all (rev-vdW-DF2 was 30% off, mostly too low, and misses). Without Au and Ag r²SCAN+rVV10's error is 32%, which would miss. The 31 on bare oxides and graphite were 18% off, which passes (rev-vdW-DF2 was 29% off, and misses). The 20 prefactors of desorption were 1.5 decades off, mostly too high, which only just passes, but is no better than guessing one value for all. The 16 free-energy barriers to a first reaction on metals were 26% off, mostly too low, which misses (rev-vdW-DF2 was 26% off, mostly too low, and misses). The 14 free-energy barriers to a layer's decomposition on metals were 51% off, mostly too high, which misses, and is no better than guessing one value for all (rev-vdW-DF2 was 50% off, and misses). The worst was four times too high, in a perfect layer that left its fragments no free site, and 3 more layers gave no value. The 10 chances that a precursor reacts at a collision were 4.2 decades off, too high in 8, which misses, and is no better than guessing one value for all (rev-vdW-DF2 was 4.0 decades off, too high in 8, and misses). About half of those references are our estimates from the dose that saturates a face, whereas the calculation is for its best site. The 12 chances that H₂ or CH₄ reacts at a collision with a metal were 1.6 decades off, too high in 12, which passes (rev-vdW-DF2 was 1.0 decades off, too high in 10, and passes). The 43 full layers' densities were 27% off, which misses. On metals the outcome was right for 42 of 43 molecules that react on heating, and 18 of 27 that leave whole, which misses. Another 5 of its slowest cases hadn't ended. No rate was checked for a precursor of Mo, Ru or Hf, on a native oxide, or for any precursor on a layer. The agreement is also counted without RPBE, for lack of a dispersion term. These are calculated steps on ideal slabs, and no forecast of whether or where a film grows, even where the methods agree. A rule that we built on such steps called 22 of 50 published cases of selective deposition rightly (44%), where always saying “no selectivity” gets 25."], "members": [{"member": "BuSH [butanethiol]", "note": "BuSH → C₄H₉S* + H*, up to 3.6 per nm².", "r²SCAN+rVV10": -2.46, "rev-vdW-DF2": -2.06, "optB88-vdW": -2.02, "RPBE": -1.09}, {"member": "SiMe₃(NMe₂) [(dimethylamino)trimethylsilane]", "note": "SiMe₃(NMe₂) → SiC₅H₁₄N* + H*, up to 2.7 per nm².", "r²SCAN+rVV10": -1.15, "rev-vdW-DF2": -0.9, "optB88-vdW": -0.94, "RPBE": 0.2}, {"member": "aniline", "note": "aniline → C₆H₆N* + H*, up to 3.6 per nm².", "r²SCAN+rVV10": -1.84, "rev-vdW-DF2": -1.45, "optB88-vdW": -1.46, "RPBE": -0.35}], "agreement": {"margin": 0.03, "all methods but RPBE": {"on_each_member's_sign": {"agree": 3, "disagree": 0}, "on_each_pair's_order": {"agree": 3, "disagree": 0}}, "all methods": {"on_each_member's_sign": {"agree": 2, "disagree": 1}, "on_each_pair's_order": {"agree": 3, "disagree": 0}}, "rev-vdW-DF2 against r²SCAN+rVV10": {"on_each_member's_sign": {"agree": 3, "disagree": 0}, "on_each_pair's_order": {"agree": 3, "disagree": 0}, "mean_difference": 0.347, "mean_absolute_difference_as_percent_of_the_mean_size": 19.1, "mean_absolute_difference_in_changes_between_members_as_percent_of_their_mean_size": 11.5}, "optB88-vdW against r²SCAN+rVV10": {"on_each_member's_sign": {"agree": 3, "disagree": 0}, "on_each_pair's_order": {"agree": 3, "disagree": 0}, "mean_difference": 0.343, "mean_absolute_difference_as_percent_of_the_mean_size": 18.9, "mean_absolute_difference_in_changes_between_members_as_percent_of_their_mean_size": 17.6}, "RPBE against r²SCAN+rVV10": {"on_each_member's_sign": {"agree": 2, "disagree": 1}, "on_each_pair's_order": {"agree": 3, "disagree": 0}, "mean_difference": 1.4, "mean_absolute_difference_as_percent_of_the_mean_size": 77.2, "mean_absolute_difference_in_changes_between_members_as_percent_of_their_mean_size": 10.7}}}, {"quantity": "the mean energy of adding a molecule, up to the full layer, in eV", "methods_and_checks": ["Plane-wave PAW DFT on slabs in the DFT code, with no zero-point terms. Learned potentials proposed the packings, r²SCAN+rVV10 relaxed them, and any other method is a single point on those. Each energy is that of its own equation, and the full layer is by our own criterion. A lower packing may exist. This method's transition states missed our check against measurements: r²SCAN+rVV10 put 18 of 19, mostly of small molecules on silicon and metals, lower against the gas than experiments do, and was off by 0.38 eV on average (76% of their mean size, or 3.7 decades in a rate at 250 °C), and rev-vdW-DF2 by 0.30 eV (59%). A second check judged r²SCAN+rVV10's mean errors by pass marks that we fixed beforehand. Its measurements are mostly of small molecules, and its desorptions mostly of weakly bound ones, near 200 K. The 55 free-energy barriers to desorption from metals were 22% off, mostly too high, which passes, but is no better than guessing one value for all (rev-vdW-DF2 was 30% off, mostly too low, and misses). Without Au and Ag r²SCAN+rVV10's error is 32%, which would miss. The 31 on bare oxides and graphite were 18% off, which passes (rev-vdW-DF2 was 29% off, and misses). The 20 prefactors of desorption were 1.5 decades off, mostly too high, which only just passes, but is no better than guessing one value for all. The 16 free-energy barriers to a first reaction on metals were 26% off, mostly too low, which misses (rev-vdW-DF2 was 26% off, mostly too low, and misses). The 14 free-energy barriers to a layer's decomposition on metals were 51% off, mostly too high, which misses, and is no better than guessing one value for all (rev-vdW-DF2 was 50% off, and misses). The worst was four times too high, in a perfect layer that left its fragments no free site, and 3 more layers gave no value. The 10 chances that a precursor reacts at a collision were 4.2 decades off, too high in 8, which misses, and is no better than guessing one value for all (rev-vdW-DF2 was 4.0 decades off, too high in 8, and misses). About half of those references are our estimates from the dose that saturates a face, whereas the calculation is for its best site. The 12 chances that H₂ or CH₄ reacts at a collision with a metal were 1.6 decades off, too high in 12, which passes (rev-vdW-DF2 was 1.0 decades off, too high in 10, and passes). The 43 full layers' densities were 27% off, which misses. On metals the outcome was right for 42 of 43 molecules that react on heating, and 18 of 27 that leave whole, which misses. Another 5 of its slowest cases hadn't ended. No rate was checked for a precursor of Mo, Ru or Hf, on a native oxide, or for any precursor on a layer. The agreement is also counted without RPBE, for lack of a dispersion term. These are calculated steps on ideal slabs, and no forecast of whether or where a film grows, even where the methods agree. A rule that we built on such steps called 22 of 50 published cases of selective deposition rightly (44%), where always saying “no selectivity” gets 25."], "members": [{"member": "BuSH [butanethiol]", "note": "BuSH → C₄H₉S* + H*, up to 3.6 per nm².", "r²SCAN+rVV10": -2.25, "rev-vdW-DF2": -1.87, "optB88-vdW": -1.88, "RPBE": -0.59}, {"member": "SiMe₃(NMe₂) [(dimethylamino)trimethylsilane]", "note": "SiMe₃(NMe₂) → SiC₅H₁₄N* + H*, up to 2.7 per nm².", "r²SCAN+rVV10": -0.9, "rev-vdW-DF2": -0.69, "optB88-vdW": -0.82, "RPBE": 0.8}, {"member": "aniline", "note": "aniline → C₆H₆N* + H*, up to 3.6 per nm².", "r²SCAN+rVV10": -1.67, "rev-vdW-DF2": -1.32, "optB88-vdW": -1.4, "RPBE": -0.01}], "agreement": {"margin": 0.03, "all methods but RPBE": {"on_each_member's_sign": {"agree": 3, "disagree": 0}, "on_each_pair's_order": {"agree": 3, "disagree": 0}}, "all methods": {"on_each_member's_sign": {"agree": 1, "disagree": 1, "too_close_to_tell": 1}, "on_each_pair's_order": {"agree": 3, "disagree": 0}}, "rev-vdW-DF2 against r²SCAN+rVV10": {"on_each_member's_sign": {"agree": 3, "disagree": 0}, "on_each_pair's_order": {"agree": 3, "disagree": 0}, "mean_difference": 0.313, "mean_absolute_difference_as_percent_of_the_mean_size": 19.5, "mean_absolute_difference_in_changes_between_members_as_percent_of_their_mean_size": 12.6}, "optB88-vdW against r²SCAN+rVV10": {"on_each_member's_sign": {"agree": 3, "disagree": 0}, "on_each_pair's_order": {"agree": 3, "disagree": 0}, "mean_difference": 0.24, "mean_absolute_difference_as_percent_of_the_mean_size": 14.9, "mean_absolute_difference_in_changes_between_members_as_percent_of_their_mean_size": 21.5}, "RPBE against r²SCAN+rVV10": {"on_each_member's_sign": {"agree": 1, "disagree": 1, "too_close_to_tell": 1}, "on_each_pair's_order": {"agree": 3, "disagree": 0}, "mean_difference": 1.67, "mean_absolute_difference_as_percent_of_the_mean_size": 104.1, "mean_absolute_difference_in_changes_between_members_as_percent_of_their_mean_size": 3.0}}}]}